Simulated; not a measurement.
{"formula": "Ca2LaInN", "space_group": "P4/mmm", "property": "relaxed structure and formation energy", "method": {"name": "r²SCAN+rVV10", "program": "dft"}, "notes": ["A learned potential took the relaxation's first steps, and DFT finished it. No distortion of lower symmetry was looked for, except any that an order of spins or orbitals brings, so the crystal may be unstable against one.", "The hull is built from a list of measured and predicted phases of these elements, in the same method. Most of those were relaxed by a learned potential and then loosely by DFT, which in a few left the potential's cell as it was.", "The states at the Fermi level are averaged over about 0.1 eV.", "The formation energy is relative to fcc Ca, double hcp La, fcc In and N₂ molecules.", "Our list of phases has no other structure of this formula, so none was compared."], "caution": "Some of these results are doubtful; see the notes after them.", "structure": {"cell": {"a": 4.957, "c": 5.034}, "sites": [["Ca", "2e", 0, 0.5, 0.5], ["La", "1a", 0, 0, 0], ["In", "1c", 0.5, 0.5, 0], ["N", "1b", 0, 0, 0.5]], "relaxed_in": "r²SCAN+rVV10", "before_relaxation": {"source": "a calculated one from the Alexandria database", "space_group": "P4/mmm", "cell": {"a": 5.015, "c": 5.035}, "sites": [["Ca", "2e", 0, 0.5, 0.5], ["La", "1a", 0, 0, 0], ["In", "1c", 0.5, 0.5, 0], ["N", "1b", 0, 0, 0.5]]}}, "values": {"formation_energy_eV_per_atom": -0.933, "energy_above_hull_meV_per_atom": 12, "cohesive_energy_eV_per_atom": 4.15, "band_gap_eV": 0.0, "states_at_fermi_level_per_eV_per_atom": 0.67, "unenhanced_sommerfeld_coefficient_mJ_per_K2_per_mol_of_atoms": 1.59, "density_g_per_cm3": 4.67, "volume_Å3_per_atom": 24.74, "magnetic_order": "ferromagnetic", "kind_of_order_is_decided_in_this_method": true, "net_moment_μB_per_formula_unit": 0.61, "dimensions_of_bonding": 3, "is_polar": false, "nearest_neighbours_Å": {"Ca–N": 2.48, "La–N": 2.52, "La–In": 3.51}, "neighbours": {"Ca": "2 N at 2.48 Å (180° apart), 4 Ca at 3.51 Å, 4 La at 3.53 Å and 4 In at 3.53 Å", "La": "2 N at 2.52 Å (180° apart), 4 In at 3.51 Å and 8 Ca at 3.53 Å", "In": "4 La at 3.51 Å and 8 Ca at 3.53 Å [cuboctahedron]", "N": "4 Ca at 2.48 Å and 2 La at 2.52 Å [NCa₄La₂ octahedron]"}, "lowest_mixture_of_other_formulas": [{"formula": "CaLa2InN", "space_group": "P4/mmm", "share_of_atoms": 0.375, "formation_energy_eV_per_atom": -1.03, "structure_is_from": "Alexandria"}, {"formula": "Ca9In3N2", "space_group": "P-3m1", "share_of_atoms": 0.35, "formation_energy_eV_per_atom": -0.734, "structure_is_from": "Alexandria"}, {"formula": "Ca4In2N", "space_group": "I4_1/amd", "share_of_atoms": 0.175, "formation_energy_eV_per_atom": -0.817, "structure_is_from": "the Materials Project"}, {"formula": "LaN", "space_group": "I4mm", "share_of_atoms": 0.1, "formation_energy_eV_per_atom": -1.593, "structure_is_from": "our own calculations"}], "energy_above_that_mixture_meV_per_atom": 12}, "notes_on_the_results": {"notes": ["The LaN in the mixture lies 10 meV per atom below a measured form, which is in space group Fm-3m (COD 1537959).", "The relaxed crystal is itself among the listed phases, one from Alexandria.", "DFT often gives a metal weak moments that the real one lacks, so this one's may not be real."], "on_the_method": {"known_error": "On compounds with a large volume per atom in our tests, it missed measured formation enthalpies by 0.06 eV per atom and volumes by 1.7% on average. Its competing phases and elements may have used any of our builds. Put on one zero, their energies agreed within 0.13 meV per atom in nine of ten, but about one magnetic run in fifty ended in another state."}}, "run_times": {"relaxation_and_ground_state": ["The learned potential PET-MAD, first guess at the structure, which DFT may not use (5 atoms): 11 s on 4 vCPUs (AMD EPYC).", "r²SCAN+rVV10 single point, 11 runs: from 6 s (5 atoms, 250 k-points, light settings) to 19 s (10 atoms, 128 k-points, spin-polarised, light settings) on 4 vCPUs (AMD EPYC), summing to 2.0 min.", "r²SCAN+rVV10 relaxation (5 atoms, 320 k-points, 5 steps): 14 s on 4 vCPUs (AMD EPYC).", "r²SCAN+rVV10 relaxation, 2 runs (5 atoms, 5 steps): 8 s (686 k-points) and 10 s (320 k-points, spin-polarised) on 16 vCPUs (AMD EPYC).", "r²SCAN+rVV10 single point with band energies (5 atoms, 686 k-points, bands at 186 k-points, spin-polarised): 21 s on 16 vCPUs (AMD EPYC).", "Together these used 20 vCPU-minutes."]}}